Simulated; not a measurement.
{"title": "HF splitting its H–F bond over HfF₅ and O, with H₂O as the proton's relay, on amorphous HfO₂ with 6.7 F per nm², at site 1", "sort": "a cation's further halogenation", "process": "chemical etching, by neutral molecules or atoms in a vacuum, with no ions, light or solvent", "equation": "*HfF₅ + *O + HF(g) + H₂O(g) → *HfF₅–F + *O–H + H₂O(g)", "notation": "A star marks an atom that is bound to the rest of the solid, a dot a dangling bond, and (g) one molecule or atom in the gas. A cation is written with every halogen that touches it, shared ones included, and without its other anions, so that isn't its valence.", "surface": "amorphous HfO₂ with 6.7 F per nm². The values are those of this slab's site 1 alone, and a glass's other sites can differ widely, even with the same formula.", "molecules": ["HF, hydrogen fluoride", "H₂O, water"], "series": [{"series": "A molecule parts over two of the surface's atoms (the etchant: HF; the surface: amorphous HfO₂ with 6.7 F per nm²; the site: 1; the cation's halogens: F₅; the atoms to which its halves are drawn: Hf and O)", "what_changes": "the proton's relay", "here": "H₂O"}, {"series": "A molecule parts over two of the surface's atoms (the etchant: HF; the proton's relay: H₂O; the cation's halogens: F₅; the atoms to which its halves are drawn: a cation and O)", "what_changes": "the surface and its site", "here": "amorphous HfO₂ with 6.7 F per nm²; site 1, Hf and O"}], "method": {"slab": "The slab was cut from a glass that the learned potential PET-MAD-S 1.6 quenched from the melt, and that r²SCAN+rVV10 relaxed to zero stress. Its lower part is held, and carries three split water molecules. That potential placed the water, and annealed the slab, and r²SCAN+rVV10 then chose among several forms. The top's F atoms took the places of the hydroxyls from four split water molecules. For this record DFT relaxed all but the 49 held atoms of the slab's 97 (Hf₂₈H₆O₅₅F₈), in a periodic cell of 11.05 by 10.82 Å at 92° (1.19 nm²) that is 27.5 Å high.", "dft": "Plane-wave PAW DFT, with a cutoff of 570 eV (around which the plane waves fade out), the Γ point alone, Gaussian smearing of 0.01 eV and a dipole correction. Each gas is one molecule in a box, at the same cutoff. Structures were converged on r²SCAN+rVV10's own forces, to 0.03 eV/Å unless a doubt says otherwise, by our optimiser, in which a learned potential only chooses the next point. Each energy is then a single point with a search for lower electronic states, magnetic ones included. The values in HSE06-D3(BJ), rev-vdW-DF2, RPBE and ωB97M-V are such single points on r²SCAN+rVV10's structures, and not those methods' own minima or saddles. RPBE has no dispersion term, so can put a state that dispersion binds, as it does a large adsorbed molecule, far too high.", "search": "Paths were searched with the potential PET-MAD (PET-MAD-S 1.6, learned from r²SCAN without spin), with D3(BJ) added. From 2 choices of reacting atoms it relaxed 179 poses with the bonds half made, tried to climb from 13 of them to saddles, and drove the bonds from 16 other starts, and found 8 paths, repeats included. The choices were of these sorts: over two bonded atoms; over two atoms that aren't bonded. 2 of the lowest paths were then tried in DFT. The record gives one that runs downhill from the gas if there is one, and otherwise the lowest, preferring those without side reactions. Each saddle has a negative curvature in DFT, and was followed down on both sides. A lower path, or another reaction altogether, may exist. Any barrier between the gas and the path's start wasn't searched for in DFT. Beside those counts, a second search from 27 new starts, with another learned potential, offered DFT two further paths.", "zero_point_terms": "They are harmonic, from the vibrations of 16 atoms at and around the reacting bonds, with all the others held.", "warnings": "The optimiser's points go through the program's interface for dynamics, which can warn of a trajectory's energy whenever the search jumps to an unrelated structure. A real change of electronic state at a given structure shows against its single point, and is then listed as a doubt."}, "known_errors": ["This sort of step hasn't been checked against measurements. Where 17 saddles from the same search were set against experiments, mostly for small molecules on silicon and metals, r²SCAN+rVV10's energy from the gas was off by 0.38 eV on average (70% of their mean size), and too low in 16.", "In a random 44 steps with a whole barrier, a harder search from another seed moved that by a mean 0.04 eV (3%), and lowered no highest saddle by over 0.05 eV, but in two it found only a barrier 0.3 or 0.5 eV (5 or 48%) higher. Of eight with a partial or stray path, it lowered one by 1.05 eV (75% of those barriers' mean). Of 11 with no barrier, it gave a saddle in one. ", "Energies are electronic ones, extrapolated to no smearing, with no zero-point, thermal or entropy terms and no spin–orbit coupling. They hold for this slab and coverage, and the slab's size wasn't varied for this case."], "doubts": ["This is one patch of 1.2 nm² of one glass, whose sites differ from each other and from other patches'.", "Some of these results are doubtful; see the notes after them."], "reacting_bonds": {"mechanism_searched": "The molecule's F goes to Hf. Its H goes to O. The proton goes by way of H₂O, which takes it and gives up one of its own.", "site_and_mechanism": "over two atoms that aren't bonded", "bonds_to_form": ["Hf55–F98", "O100–H99", "O78–H101"], "bonds_to_break": ["F98–H99", "O100–H101"]}, "outcome": "One saddle was found on the path. The step's largest rise is from the adsorbed complex to the products apart.", "values": [{"quantity": "barrier", "definition": "The energy of the saddle less that of the adsorbed complex. The path itself starts 0.80 eV above the latter, and no barrier between those two was calculated.", "eV": {"r²SCAN+rVV10": 0.86, "HSE06-D3(BJ)": 0.9, "rev-vdW-DF2": 0.8, "RPBE": 0.79, "ωB97M-V": 0.8}, "agreement": "The slab's 4 methods with dispersion span 0.10 eV, or 12% of r²SCAN+rVV10's value.", "zero_point_term_to_add_eV": {"r²SCAN+rVV10": -0.02}}, {"quantity": "saddle's energy from the gas", "definition": "The energy of the saddle less that of the reactants apart. It's negative where the saddle lies below the gas's level.", "eV": {"r²SCAN+rVV10": -1.19, "HSE06-D3(BJ)": -0.94, "rev-vdW-DF2": -0.93, "RPBE": -0.2, "ωB97M-V": -1.1}, "agreement": "The slab's 4 methods with dispersion agree on the sign, and span 0.26 eV, or 22% of r²SCAN+rVV10's value. RPBE, without dispersion, has the same sign as r²SCAN+rVV10.", "zero_point_term_to_add_eV": {"r²SCAN+rVV10": 0.17}}, {"quantity": "reverse barrier", "definition": "The energy of the saddle less that of the path's end.", "eV": {"r²SCAN+rVV10": 0.4, "HSE06-D3(BJ)": 0.45, "rev-vdW-DF2": 0.46, "RPBE": 0.61, "ωB97M-V": 0.38}, "agreement": "The slab's 4 methods with dispersion span 0.08 eV, or 20% of r²SCAN+rVV10's value.", "zero_point_term_to_add_eV": {"r²SCAN+rVV10": 0.0}}, {"quantity": "largest rise", "definition": "Each method's own largest rise from one state to a later one, between the reactants and the products, among the states that it calculated. In r²SCAN+rVV10 it's from the adsorbed complex to the products apart. In r²SCAN+rVV10 its surface after the step lies 0.49 eV above the lowest product found, so a better way to the gas may need up to that much less.", "eV": {"r²SCAN+rVV10": 1.46, "HSE06-D3(BJ)": 1.43, "rev-vdW-DF2": 1.29, "RPBE": 0.81, "ωB97M-V": 1.32}, "agreement": "The slab's 4 methods with dispersion span 0.17 eV, or 12% of r²SCAN+rVV10's value.", "zero_point_term_to_add_eV": {"r²SCAN+rVV10": -0.11}}, {"quantity": "adsorption energy", "definition": "The energy of the adsorbed complex less that of the reactants apart. It's negative where the gas binds, before it reacts. Only places near the reacting sites were searched.", "eV": {"r²SCAN+rVV10": -2.04, "HSE06-D3(BJ)": -1.84, "rev-vdW-DF2": -1.73, "RPBE": -0.98, "ωB97M-V": -1.9}, "agreement": "The slab's 4 methods with dispersion agree on the sign, and span 0.31 eV, or 15% of r²SCAN+rVV10's value. RPBE, without dispersion, has the same sign as r²SCAN+rVV10.", "zero_point_term_to_add_eV": {"r²SCAN+rVV10": 0.19}}, {"quantity": "reaction energy", "definition": "The energy of the products apart less that of the reactants apart. It's negative where the step releases energy. The surface after was relaxed from this path's end, and may not be in its lowest form.", "eV": {"r²SCAN+rVV10": -0.58, "HSE06-D3(BJ)": -0.41, "rev-vdW-DF2": -0.44, "RPBE": -0.18, "ωB97M-V": -0.58}, "agreement": "The slab's 4 methods with dispersion agree on the sign, and span 0.17 eV, or 29% of r²SCAN+rVV10's value. RPBE, without dispersion, has the same sign as r²SCAN+rVV10.", "zero_point_term_to_add_eV": {"r²SCAN+rVV10": 0.08}}, {"quantity": "reaction energy to the lowest product found", "definition": "The same equation's energy, to the lowest product found, which another step's search on this surface had reached, and DFT relaxed again here. No path to that product was calculated. This case's series take this value. In it Hf55 is bonded to F97, F98, O81, F70, F72, F96 and F94; O75 is bonded to H101, Hf60, Hf64 and Hf79; O81 is bonded to Hf84, Hf55, Hf79 and Hf24; F98 is bonded to Hf55 and Hf79; H101 is bonded to O75. The lowest product also has Hf74–F95 parted, which its energy includes.", "eV": {"r²SCAN+rVV10": -1.07, "HSE06-D3(BJ)": -0.93, "rev-vdW-DF2": -0.8, "RPBE": -0.28, "ωB97M-V": -1.03}, "agreement": "The slab's 4 methods with dispersion agree on the sign, and span 0.27 eV, or 25% of r²SCAN+rVV10's value. RPBE, without dispersion, has the same sign as r²SCAN+rVV10."}, {"quantity": "reaction energy before anything leaves", "definition": "The energy of the path's end less that of the reactants apart.", "eV": {"r²SCAN+rVV10": -1.58, "HSE06-D3(BJ)": -1.39, "rev-vdW-DF2": -1.39, "RPBE": -0.8, "ωB97M-V": -1.48}, "agreement": "The slab's 4 methods with dispersion agree on the sign, and span 0.19 eV, or 12% of r²SCAN+rVV10's value. RPBE, without dispersion, has the same sign as r²SCAN+rVV10.", "zero_point_term_to_add_eV": {"r²SCAN+rVV10": 0.17}}, {"quantity": "desorption energy of what leaves", "definition": "The energy of the products apart less that of the path's end. It includes the surface's relaxation afterwards, and no barrier to it was searched for. In r²SCAN+rVV10 its surface after the step lies 0.49 eV above the lowest product found, so a better way to the gas may need up to that much less.", "eV": {"r²SCAN+rVV10": 1.0, "HSE06-D3(BJ)": 0.99, "rev-vdW-DF2": 0.95, "RPBE": 0.62, "ωB97M-V": 0.9}, "agreement": "The slab's 4 methods with dispersion agree on the sign, and span 0.10 eV, or 10% of r²SCAN+rVV10's value. RPBE, without dispersion, has the same sign as r²SCAN+rVV10.", "zero_point_term_to_add_eV": {"r²SCAN+rVV10": -0.1}}], "rate_constants": {"about": "log₁₀ of rates in s⁻¹ over one saddle at one site, by harmonic transition-state theory. Each takes its method's energies, and r²SCAN+rVV10's quantum vibrations of the atoms that the zero-point terms cover, with those under 50 cm⁻¹ raised to that. The spread is that of the methods with dispersion. It isn't the whole error, since tunnelling, other paths, anharmonic motion and the other atoms' entropy are left out. None is given where a barrier is too low for the theory, or from a molecule that the method binds by under 3kT. They haven't been checked against measurements, and aren't rates of growth or etching.", "tables": [{"of": "From the adsorbed complex over the saddle. The molecule can desorb instead, so this doesn't rank gases by how readily they react. The products lie above this saddle, so the whole step can be far slower.", "rates": [{"celsius": 25, "log10_per_second": {"r²SCAN+rVV10": -1.2, "HSE06-D3(BJ)": -1.9, "rev-vdW-DF2": -0.2, "RPBE": 0.0, "ωB97M-V": -0.2}, "spread_in_decades": 1.7}, {"celsius": 250, "log10_per_second": {"r²SCAN+rVV10": 5.2, "HSE06-D3(BJ)": 4.8, "rev-vdW-DF2": 5.7, "RPBE": 5.9, "ωB97M-V": 5.8}, "spread_in_decades": 1.0}, {"celsius": 600, "log10_per_second": {"r²SCAN+rVV10": 8.6, "HSE06-D3(BJ)": 8.4, "rev-vdW-DF2": 8.9, "RPBE": 9.0, "ωB97M-V": 8.9}, "spread_in_decades": 0.5}]}, {"of": "Backwards from the path's end over the saddle. The molecule can desorb instead, so this doesn't rank gases by how readily they react.", "rates": [{"celsius": 25, "log10_per_second": {"r²SCAN+rVV10": 5.7, "HSE06-D3(BJ)": 4.7, "rev-vdW-DF2": 4.7, "RPBE": 2.2, "ωB97M-V": 6.0}, "spread_in_decades": 1.3}, {"celsius": 250, "log10_per_second": {"r²SCAN+rVV10": 8.7, "HSE06-D3(BJ)": 8.1, "rev-vdW-DF2": 8.1, "RPBE": 6.7, "ωB97M-V": 8.9}, "spread_in_decades": 0.8}, {"celsius": 600, "log10_per_second": {"r²SCAN+rVV10": 10.3, "HSE06-D3(BJ)": 10.0, "rev-vdW-DF2": 9.9, "RPBE": 9.1, "ωB97M-V": 10.4}, "spread_in_decades": 0.5}]}]}, "notes": ["In the potential, 4 of the 8 paths that were found reached the product with no saddle.", "The first search's path had its top at -1.19 eV from the reactants apart in r²SCAN+rVV10, and a saddle at which none of the step's bonds was clearly changing. So the search was repeated from another seed. That gave a path whose saddles and end reach -1.19 eV, and whose reaction energy, with any further reactions, is -0.58 eV. It was less sound or not clearly better, so this record gives the first. The first's reaction energy is -0.58 eV."], "states": {"about": "All of these are r²SCAN+rVV10's, unless a key names another method. An atom's number is its place in the cell, and a bonded neighbour is any atom within about 1.3 times the sum of the covalent radii, which at a saddle can be a mere contact. Energies count from the surface before the step, with any arriving gas far away. An imaginary wavenumber is from DFT's curvature along a direction that the optimiser's model gave, so its size is a lower limit. Stiff vibrations are the harmonic ones above 1300 cm⁻¹, of the atoms around the reacting bonds alone. A slab's gap and edges are those of the whole thin slab at its k-points, surface states and underside included, so they aren't the material's own. Where a molecule has no bound empty level, its LUMO is a state of its box. The dipole is the whole cell's, and is positive where its positive end is on top.", "in_order": [{"state": "the surface before the step", "is": "a minimum", "bonded_neighbours_Å": {"Hf55": "F97 1.89, F72 2.06, F96 2.09, F70 2.15, F94 2.16, O81 1.96", "O78": "Hf62 2.03, Hf79 2.15, Hf84 2.16"}, "bader_charges_e": {"Hf55": 2.81, "O78": -1.35}, "gap_eV": {"r²SCAN+rVV10": 4.34, "HSE06-D3(BJ)": 5.45}, "band_edges_from_the_vacuum_eV": {"r²SCAN+rVV10": {"highest_filled": -7.09, "lowest_empty": -2.74}, "HSE06-D3(BJ)": {"highest_filled": -7.78, "lowest_empty": -2.34}}, "dipole_e_Å": -0.4}, {"state": "the first arriving gas", "is": "a molecule of HF", "lengths_Å": {"F98–H99": 0.92}, "stiff_vibrations_per_cm": [4095], "bonded_neighbours_Å": {"F98": "H99 0.92", "H99": "F98 0.92"}, "bader_charges_e": {"F98": -0.72, "H99": 0.72}, "homo_lumo_gap_eV": {"r²SCAN+rVV10": 9.73, "HSE06-D3(BJ)": 10.74}}, {"state": "the second arriving gas", "is": "a molecule of H₂O", "lengths_Å": {"O100–H101": 0.96}, "stiff_vibrations_per_cm": [1643, 3811, 3912], "bonded_neighbours_Å": {"O100": "H101 0.96, H102 0.96", "H101": "O100 0.96"}, "bader_charges_e": {"O100": -1.14, "H101": 0.57}, "homo_lumo_gap_eV": {"r²SCAN+rVV10": 7.22, "HSE06-D3(BJ)": 7.97}}, {"state": "the adsorbed complex", "is": "a minimum off the path, the lowest that was found with the gas whole, which may lie at another site", "energy_eV": -2.04, "lengths_Å": {"O100–H99": 5.25, "F98–H99": 1.03, "O100–H101": 0.98, "F98–Hf74": 2.19, "O100–Hf55": 2.22}, "stiff_vibrations_per_cm": [1578, 2183, 3477, 3847], "bonded_neighbours_Å": {"Hf55": "F97 1.92, F72 2.06, F96 2.11, F70 2.14, F94 2.20, O81 2.04, O100 2.22", "Hf74": "O51 1.96, O66 2.02, O58 2.03, F82 2.19, F98 2.19, F72 2.20, F95 2.34", "F98": "H99 1.03, Hf74 2.19", "H99": "F98 1.03", "O100": "H102 0.96, H101 0.98, Hf55 2.22", "H101": "O100 0.98"}, "bader_charges_e": {"Hf55": 2.84, "Hf74": 2.78, "F98": -0.76, "H99": 0.75, "O100": -1.23, "H101": 0.66, "sum over the atoms from the gas": 0.05}, "gap_eV": {"r²SCAN+rVV10": 4.39, "HSE06-D3(BJ)": 5.49}, "dipole_e_Å": -0.23, "other_bonds_since_the_reactants": "Hf55–O100 and Hf74–F98 formed, and Hf74–F77 parted"}, {"state": "the path's start", "is": "a minimum", "energy_eV": -1.24, "lengths_Å": {"Hf55–F98": 2.34, "O100–H99": 1.63, "O78–H101": 2.45, "F98–H99": 0.96, "O100–H101": 0.97}, "other_bonds_since_the_reactants": "Hf84–O100 formed"}, {"state": "the saddle", "is": "a saddle", "energy_eV": -1.19, "lengths_Å": {"Hf55–F98": 2.28, "O100–H99": 1.49, "O78–H101": 2.45, "F98–H99": 0.99, "O100–H101": 0.97}, "angles_deg": {"H99–F98–Hf55": 116, "F98–H99–O100": 176, "H101–O100–H99": 120, "O100–H101–O78": 102}, "imaginary_wavenumber_per_cm": 101, "stiff_vibrations_per_cm": [1607, 2732, 3711, 3811], "bonded_neighbours_Å": {"Hf55": "F97 1.91, F72 2.07, F96 2.10, F70 2.14, F94 2.17, F98 2.28, O81 2.04", "O78": "Hf62 2.02, Hf79 2.13, Hf84 2.20", "F98": "H99 0.99, Hf55 2.28", "H99": "F98 0.99", "O100": "H101 0.97, H102 0.97", "H101": "O100 0.97"}, "bader_charges_e": {"Hf55": 2.86, "O78": -1.36, "F98": -0.77, "H99": 0.75, "O100": -1.2, "H101": 0.62}, "gap_eV": {"r²SCAN+rVV10": 4.33, "HSE06-D3(BJ)": 5.43}, "dipole_e_Å": -0.25}, {"state": "the path's end", "is": "a minimum", "energy_eV": -1.58, "lengths_Å": {"Hf55–F98": 1.96, "O100–H99": 0.99, "O78–H101": 1.05, "F98–H99": 1.61, "O100–H101": 1.45}, "stiff_vibrations_per_cm": [1648, 2279, 3328, 3841], "bonded_neighbours_Å": {"Hf55": "F97 1.92, F98 1.96, F72 2.13, F70 2.19, F96 2.19, F94 2.24, O81 2.11", "O78": "H101 1.05, Hf62 2.11, Hf79 2.28, Hf84 2.38", "F98": "Hf55 1.96", "H99": "O100 0.99", "O100": "H102 0.96, H99 0.99", "H101": "O78 1.05"}, "bader_charges_e": {"Hf55": 2.86, "O78": -1.39, "F98": -0.74, "H99": 0.67, "O100": -1.21, "H101": 0.66}, "gap_eV": {"r²SCAN+rVV10": 4.36, "HSE06-D3(BJ)": 5.47}, "dipole_e_Å": -0.44}, {"state": "the surface after the step", "is": "a minimum", "lengths_Å": {"Hf55–F98": 1.93, "O78–H101": 0.97}, "stiff_vibrations_per_cm": [3750], "bonded_neighbours_Å": {"Hf55": "F97 1.91, F98 1.93, F72 2.12, F96 2.22, F94 2.22, F70 2.24, O81 2.14", "O78": "H101 0.97, Hf62 2.16, Hf79 2.32, Hf84 2.45", "F98": "Hf55 1.93", "H101": "O78 0.97"}, "bader_charges_e": {"Hf55": 2.86, "O78": -1.35, "F98": -0.72, "H101": 0.63}, "gap_eV": {"r²SCAN+rVV10": 4.35, "HSE06-D3(BJ)": 5.46}, "band_edges_from_the_vacuum_eV": {"r²SCAN+rVV10": {"highest_filled": -7.5, "lowest_empty": -3.16}, "HSE06-D3(BJ)": {"highest_filled": -8.22, "lowest_empty": -2.77}}, "dipole_e_Å": -0.67}, {"state": "the leaving gas", "is": "a molecule of H₂O", "lengths_Å": {"O100–H99": 0.96}, "stiff_vibrations_per_cm": [1643, 3811, 3913], "bonded_neighbours_Å": {"H99": "O100 0.96", "O100": "H99 0.96, H102 0.96"}, "bader_charges_e": {"H99": 0.57, "O100": -1.14}, "homo_lumo_gap_eV": {"r²SCAN+rVV10": 7.22, "HSE06-D3(BJ)": 7.97}}]}, "structures": {"about": "Positions in Å of the reacting groups and the atoms that hold them, with the vacuum along +z. The minima and saddles are r²SCAN+rVV10's. The slab is periodic in its plane, so two bonded atoms may be printed a cell apart.", "the path's start": "Hf55 4.65 5.57 16.91; Hf62 -0.74 5.12 14.57; F70 6.78 5.40 16.78; F72 5.07 3.54 17.01; O78 0.82 4.95 15.84; Hf79 1.91 3.29 15.12; O81 3.29 5.25 15.45; Hf84 1.91 6.84 15.46; F94 3.30 7.25 17.00; F96 5.52 7.09 15.78; F97 5.02 6.13 18.71; F98 2.79 4.93 18.19; H99 2.08 5.58 18.16; O100 0.95 6.69 17.75; H101 0.03 6.45 17.60; H102 0.98 7.63 17.99", "the saddle": "Hf55 4.63 5.55 16.93; Hf62 -0.74 5.13 14.58; F70 6.76 5.37 16.77; F72 5.06 3.53 17.02; O78 0.83 4.99 15.85; Hf79 1.92 3.31 15.13; O81 3.31 5.23 15.42; Hf84 1.95 6.83 15.39; F94 3.24 7.22 16.99; F96 5.50 7.09 15.80; F97 5.03 6.18 18.69; F98 2.80 4.95 18.15; H99 2.07 5.62 18.20; O100 0.94 6.58 18.17; H101 0.10 6.32 17.76; H102 1.03 7.54 18.07", "the path's end": "Hf55 4.59 5.47 17.05; Hf62 -0.79 5.12 14.59; F70 6.75 5.33 16.75; F72 5.17 3.42 16.96; O78 0.74 4.98 16.03; Hf79 1.96 3.28 15.14; O81 3.23 5.19 15.46; Hf84 2.01 6.89 15.37; F94 3.03 7.07 17.13; F96 5.42 7.01 15.74; F97 5.26 6.59 18.45; F98 3.36 4.72 18.38; H99 1.79 4.96 18.65; O100 0.82 5.09 18.52; H101 0.69 5.05 17.08; H102 0.60 5.93 18.94"}, "notes_on_the_results": {"doubts": ["The path's start lies 0.80 eV above the adsorbed complex. No path up to it was converged, so a higher saddle may lie there.", "Another proposed path, which might be lower, came to nothing in DFT. A fragment took another site first.", "One of the potential's lowest adsorbed complexes reacted as DFT relaxed it, by this step or another, so there may be a way with no barrier.", "At the saddle none of the step's own bonds is clearly forming or breaking: each is either well beyond a bond's length or little changed by the unstable mode, in which O100 moves most. So it's either a very loose saddle or that of another motion on the way, such as a group's turning. Values that rest on it are this path's, and a better path may lie lower."]}, "run_times": ["search for the step's paths with the learned potential PET-MAD and D3(BJ), 2 runs (102 atoms): 5,567 to 8,227 s each on 16 vCPUs (AMD EPYC).", "starts for a second search with the learned potential PET-MAD and D3(BJ), 2 runs (102 atoms): 382 to 442 s each on 8 vCPUs (AMD EPYC).", "searches for saddles and their ends with a learned potential, and not DFT, 2 runs (102 atoms): 290 to 318 s each on one shared H100.", "single points on a second search's paths with the learned potential PET-MAD and D3(BJ), 2 runs (102 atoms): 228 to 234 s each on 4 vCPUs (AMD EPYC).", "r²SCAN+rVV10 relaxation, with the learned potential PET-MAD choosing the steps, 12 runs (97 to 102 atoms): 46 to 365 s each on 16 vCPUs (AMD EPYC, Intel Xeon).", "r²SCAN+rVV10 single point, with a search for lower electronic states, 18 runs (97 to 102 atoms): 83 to 282 s each on 16 vCPUs (AMD EPYC, Intel Xeon).", "r²SCAN+rVV10 relaxation of a molecule in the DFT code, with the learned potential PET-MAD choosing the steps, 4 runs (2 to 3 atoms): 11 to 32 s each on 8 vCPUs (AMD EPYC, Intel Xeon).", "r²SCAN+rVV10 single point of a molecule in the DFT code, with a search for lower electronic states, 4 runs (2 to 3 atoms): 12 to 36 s each on 8 vCPUs (AMD EPYC, Intel Xeon).", "r²SCAN+rVV10 search for saddles and their ends in the DFT code, with the learned potential PET-MAD choosing the steps, 2 runs (102 atoms): 5,373 to 7,580 s each on 16 vCPUs (AMD EPYC).", "rev-vdW-DF2 single point, with a search for lower electronic states, 2 runs (97 to 99 atoms): 51 to 52 s each on 16 vCPUs (AMD EPYC).", "RPBE single point, with a search for lower electronic states, 2 runs (97 to 99 atoms): 64 to 70 s each on 16 vCPUs (Intel Xeon).", "HSE06-D3(BJ) single point, with a search for lower electronic states (99 atoms): 25 s on one H100.", "ωB97M-V single point, with a search for lower electronic states (99 atoms): 60 s on one H100.", "rev-vdW-DF2 single point of a molecule in the DFT code, with a search for lower electronic states, 4 runs (2 to 3 atoms): 9 to 27 s each on 8 vCPUs (AMD EPYC, Intel Xeon).", "RPBE single point of a molecule in the DFT code, with a search for lower electronic states, 4 runs (2 to 3 atoms): 6 to 18 s each on 8 vCPUs (AMD EPYC, Intel Xeon).", "HSE06-D3(BJ) single point of a molecule in the DFT code, with a search for lower electronic states, 4 runs (2 to 3 atoms): 12 to 29 s each on 8 vCPUs (AMD EPYC, Intel Xeon).", "ωB97M-V single point of a molecule in the DFT code, with a search for lower electronic states, 4 runs (2 to 3 atoms): 30 to 86 s each on 8 vCPUs (AMD EPYC, Intel Xeon).", "HSE06-D3(BJ) single point, with a search for lower electronic states (97 atoms): 23 s on one H200.", "ωB97M-V single point, with a search for lower electronic states (97 atoms): 41 s on one H200.", "rev-vdW-DF2 single points on 4 structures in the DFT code, with a search for lower electronic states, 2 runs (102 atoms): 274 to 604 s each on 16 vCPUs (AMD EPYC, Intel Xeon).", "RPBE single points on 4 structures in the DFT code, with a search for lower electronic states, 2 runs (102 atoms): 170 to 215 s each on 16 vCPUs (AMD EPYC).", "HSE06-D3(BJ) single points on 4 structures in the DFT code, with a search for lower electronic states (102 atoms): 71 s on one H200.", "ωB97M-V single points on 4 structures in the DFT code, with a search for lower electronic states (102 atoms): 165 s on one H200.", "r²SCAN+rVV10 force constants by finite differences in the DFT code, 8 runs (97 to 102 atoms): 651 to 2,646 s each on 16 vCPUs (AMD EPYC, Intel Xeon).", "r²SCAN+rVV10 force constants by finite differences in the DFT code, 4 runs (2 to 3 atoms): 25 to 95 s each on 8 vCPUs (AMD EPYC, Intel Xeon).", "HSE06-D3(BJ) single points on 4 structures in the DFT code, with a search for lower electronic states (102 atoms): 1,611 s on 16 vCPUs (AMD EPYC).", "ωB97M-V single points on 4 structures in the DFT code, with a search for lower electronic states (102 atoms): 7,742 s on 16 vCPUs (AMD EPYC)."]}